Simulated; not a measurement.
{"formula": "In2SiTe", "space_group": "I-42d", "property": "second-order optical susceptibility", "method": {"name": "r²SCAN perturbation theory to third order, for the electrons at low frequency with the ions held, on the structure from r²SCAN+rVV10", "program": "The DFT code, with our own scripts for the figures over directions", "known_error": "In our tests on CdTe, ZnGeP₂, GaAs and ZnO, whose gaps in r²SCAN are under 1.5 eV, the largest entries were 1.2, 1.2, 1.35 and 3.2 times those measured with infrared light (ZnO's by Zu et al., arXiv:2304.14532), and a smaller entry was far rougher."}, "notes": ["The response has local fields but no excitons, and keeps r²SCAN's own gap, which is about 0.9 eV on its k-mesh, though a mesh can miss the band edges.", "d is half of χ⁽²⁾, in Voigt's notation with x, y and z along a, b and c. Symmetry, and Kleinman's at low frequency, gives the entries that aren't listed, and all change sign in the inverted crystal.", "A powder's d is Kurtz and Perry's root mean square over orientations, which ignores phase matching. The largest d is a size, without its sign.", "A direction in square brackets is a lattice vector's.", "The values leave out spin–orbit coupling.", "The remaining notes are on the crystal's structure and ground state.", "Without spin–orbit coupling, a narrow gap in r²SCAN+rVV10 of a compound of Sb, Te, Hg or Tl can be too wide as well as too narrow.", "With spin–orbit coupling a gap in r²SCAN+rVV10 is usually too narrow, so it needn't be nearer the real one than the gap without."], "structure": {"cell": {"a": 6.312, "c": 12.643}, "sites": [["In", "8d", 0.2011, 0.25, 0.125], ["Si", "4a", 0, 0, 0], ["Te", "4b", 0, 0, 0.5]], "relaxed_in": "r²SCAN+rVV10", "starting_structure": "a calculated one from the Alexandria database"}, "values": {"powder_d_pm_per_V": 163, "largest_d_with_pump_and_harmonic_polarised_alike_pm_per_V": 223, "light_polarised_for_that_d": "along [221]", "d_pm_per_V": {"d14": -193}, "refractive_indices_for_light_polarised": {"across c": 3.444, "along c": 3.433}, "miller_ratio_pm_per_V": 0.128}, "ground_state": {"method": "r²SCAN+rVV10", "program": "dft", "energy_above_hull_meV_per_atom": 81, "magnetic_order": "none"}, "notes_on_the_results": {"notes": ["Miller's ratio is the powder's d over the cube of the mean linear susceptibility. The run bounds its own numerical error at 0.32 pm/V in an entry of d."]}, "run_times": {"this_property": ["r²SCAN DFPT Raman tensors and χ⁽²⁾ with their ground state (8 atoms, 4×4×4 k-mesh, 7×7×7 k-mesh for the density and further k-points of its own for the field's response): 9.2 min on 16 vCPUs (AMD EPYC)."]}}